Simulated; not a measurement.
{"material": "WB", "space_group": "Cmcm (63)", "method": "Plane-wave PAW DFT in our DFT code, on a perfect, fully ordered crystal, which may really be disordered, or stable only at another pressure or temperature. The main method, r²SCAN, relaxed it at 0 K within its space group, and searched its primitive cell for a lower electronic or magnetic state. Its Fermi surface is in r²SCAN, PBEsol, LAK (the meta-GGA of Lebeda, Aschebrock and Kümmel), HSE06 and r²SCAN with spin–orbit coupling, all from that structure and any moments, with no further search. Spin–orbit coupling is left out unless it's named. The interpolated bands were cut into sheets at a row of energies, for a thermal mean at 295 K, and Chambers's formula was summed over the electrons' semiclassical orbits on them, without magnetic breakdown. Except in any section on phonons, the scattering isn't calculated. Every state is assumed to have either the same mean free path λ or the same relaxation time, whose size then cancels from the weak-field Hall coefficient.", "definitions": "The Hall tensor R is that of E = (R B) × J, and is negative for electrons. Its mean is a third of its trace. The Hall density is 1/|eR|, from that mean, and counts the carriers only for a single round pocket. ρλ is the resistivity times an equal path, and its mean is that of the mean conductivity. The Hall mobility is the size of the mean R over the mean resistivity, so in an anisotropic metal it mixes directions. It's left out where the anisotropy is extreme, or puts it above the mobility for every choice of axes. The ballistic conductance is per area of the named plane. x lies along a, y in the plane of a and b, and z at right angles to both.", "tests": "Our tests, as shares of a Hall tensor's largest component (or of 0.5e-10 m³/C, if that is more), for assumed scattering: in the main method, finer meshes and sheets moved about 4,000 metals' tensors at 0 K by a median 0.3%, about one in 100 by over 10%, and the worst by 56%. Our own sum over the triangles stands in for the orbits where the usual sheets failed, where ρλ differs over tenfold between directions, or where the tensors at 0 and 295 K lie very far apart. In PBEsol, VASP with BoltzTraP2 repeated 131 cells of up to 8 atoms within a median 2.5% for equal paths and 5% for equal times, though a tenth were over about 20% off, and the worst 73%. The finer settings moved the mean transverse magnetoresistance at 100 T nm by a median 0.3% of itself and up to 20%, where it's over 0.001%. HSE06's k-mesh is twice as coarse as the others', and neither it nor the phonons' meshes were tested.", "lab_check": "Our Hall coefficients missed their lab check, which was fixed beforehand for equal paths. In 15 nonmagnetic compounds at room temperature, two of them silicides and none an aluminide, the main method's differed from the measured ones by a median 59%, with one sign wrong, and 5 of 14 elements' signs were wrong too. For equal times the compounds' differed by 57%, with no sign wrong. With the phonons' own scattering they differed by 39%, with no sign wrong, in the 14 that gave a value. Most of the measurements are of films or were read off figures, and three doubtful ones were left out. Other studies of three of our worst misses, which we looked for only afterwards, differ from those used by up to tenfold and lie nearer to ours, so these figures may overstate our errors up to twofold.", "series": ["The B–W system: Hall coefficients", "Crystals in Cmcm with 2 B and 2 X in the primitive cell: Hall coefficients"], "doubts": ["Some of these results are doubtful; see the notes after them."], "with_the_phonons'_scattering": {"method": "The linearised Boltzmann equation was solved at 295 K, at each functional's own 0 K lattice and without spin–orbit coupling, with harmonic phonons and their couplings from density-functional perturbation theory. It leaves out thermal expansion, anharmonicity, defects and all other scattering. The mean free path is ρλ over the resistivity, averaged over three axes.", "by_method": {"r²SCAN": {"Hall_coefficient_1e-10_m3_C": {"field along a": -0.762, "field along b": -0.789, "field along c": -1.9, "mean": -1.15}, "resistivity_uohm_cm": {"along a": 16.3, "along b": 12.2, "along c": 11.2, "mean": 12.9}, "mean_free_path_nm": 5.61, "Hall_mobility_cm2_V_s": 9.0, "cell_lengths_A": [3.161, 8.458, 3.095]}, "PBEsol": {"Hall_coefficient_1e-10_m3_C": {"field along a": -0.808, "field along b": -0.816, "field along c": -1.87, "mean": -1.16}, "resistivity_uohm_cm": {"along a": 15.9, "along b": 12.1, "along c": 11.5, "mean": 12.9}, "mean_free_path_nm": 5.42, "Hall_mobility_cm2_V_s": 9.0, "cell_lengths_A": [3.153, 8.445, 3.084]}, "RPBE": {"Hall_coefficient_1e-10_m3_C": {"field along a": -0.827, "field along b": -0.853, "field along c": -1.93, "mean": -1.2}, "resistivity_uohm_cm": {"along a": 18.2, "along b": 13.9, "along c": 12.9, "mean": 14.7}, "mean_free_path_nm": 4.91, "Hall_mobility_cm2_V_s": 8.2, "cell_lengths_A": [3.193, 8.54, 3.117]}}, "the_resistivity's_lab_check": "This method missed its lab check. At room temperature the main method differed from the measured phonon-limited resistivities of 10 compounds by a factor of 1.6 on average (7 too low). Studies of one compound can differ by 70%. It differed from 16 less certain values, most of which include defects' resistance, by a factor of 1.9 on average (15 too low)."}, "Hall_coefficient_at_295_K_for_assumed_scattering_1e-10_m3_C": {"r²SCAN": {"equal_mean_free_paths": {"field along a": -0.58, "field along b": -0.678, "field along c": -1.28, "mean": -0.846}, "equal_relaxation_times": {"field along a": -0.834, "field along b": -0.902, "field along c": -2.04, "mean": -1.26}}, "PBEsol": {"equal_mean_free_paths": {"field along a": -0.706, "field along b": -0.8, "field along c": -1.4, "mean": -0.967}, "equal_relaxation_times": {"field along a": -0.862, "field along b": -0.967, "field along c": -2.02, "mean": -1.28}}, "LAK": {"equal_mean_free_paths": {"field along a": -0.464, "field along b": -0.515, "field along c": -1.14, "mean": -0.706}, "equal_relaxation_times": {"field along a": -0.832, "field along b": -0.861, "field along c": -2.04, "mean": -1.25}}, "HSE06": {"equal_mean_free_paths": {"field along a": -0.405, "field along b": -0.53, "field along c": -1.15, "mean": -0.693}, "equal_relaxation_times": {"field along a": -0.745, "field along b": -0.853, "field along c": -2.07, "mean": -1.22}}, "r²SCAN with spin–orbit coupling": {"equal_mean_free_paths": {"field along a": -0.499, "field along b": -0.903, "field along c": -0.975, "mean": -0.792}, "equal_relaxation_times": {"field along a": -0.791, "field along b": -0.901, "field along c": -2.13, "mean": -1.27}}}, "its_mean_for_equal_paths": {"sign": "All 5 methods with a value have it negative, though they share that assumption.", "range_across_methods_1e-10_m3_C": 0.274, "as_percent_of_their_mean_size": 34.0}, "from_that_mean": {"r²SCAN": {"sign": "as of electrons", "Hall_density_1e22_per_cm3": 7.37, "Hall_density_per_atom": 0.763, "Hall_mobility_for_each_nm_of_path_cm2_V_s": 1.18}, "PBEsol": {"sign": "as of electrons", "Hall_density_1e22_per_cm3": 6.45, "Hall_density_per_atom": 0.668, "Hall_mobility_for_each_nm_of_path_cm2_V_s": 1.38}, "LAK": {"sign": "as of electrons", "Hall_density_1e22_per_cm3": 8.84, "Hall_density_per_atom": 0.915, "Hall_mobility_for_each_nm_of_path_cm2_V_s": 0.978}, "HSE06": {"sign": "as of electrons", "Hall_density_1e22_per_cm3": 9.0, "Hall_density_per_atom": 0.932, "Hall_mobility_for_each_nm_of_path_cm2_V_s": 0.942}, "r²SCAN with spin–orbit coupling": {"sign": "as of electrons", "Hall_density_1e22_per_cm3": 7.88, "Hall_density_per_atom": 0.815, "Hall_mobility_for_each_nm_of_path_cm2_V_s": 1.08}}, "by_band_in_r²SCAN_for_equal_paths": {"about": "The bands near the Fermi level, upwards in energy, but for those with next to no part. Two that a screw axis sticks together on a face of the zone count as one.", "bands": [{"percent_of_the_conductivity": 92.4, "part_of_the_mean_Hall_coefficient_1e-10_m3_C": -0.27}, {"percent_of_the_conductivity": 7.6, "part_of_the_mean_Hall_coefficient_1e-10_m3_C": -0.576}]}, "magnetoresistance": {"about": "The rise of the resistivity in a field, in % and to no finer than 0.001, for equal paths. It depends only on the field times the path. A mean is over fields and currents along x, y and z. These values have no lab check.", "transverse_mean": {"r²SCAN": {"100 T nm": 0.84, "1000 T nm": 25.0}, "PBEsol": {"100 T nm": 0.88, "1000 T nm": 25.0}, "LAK": {"100 T nm": 0.82, "1000 T nm": 25.0}, "HSE06": {"100 T nm": 0.81, "1000 T nm": 25.0}, "r²SCAN with spin–orbit coupling": {"100 T nm": 0.72, "1000 T nm": 24.0}}, "longitudinal_mean": {"r²SCAN": {"100 T nm": 0.46, "1000 T nm": 15.0}, "PBEsol": {"100 T nm": 0.48, "1000 T nm": 14.0}, "LAK": {"100 T nm": 0.45, "1000 T nm": 14.0}, "HSE06": {"100 T nm": 0.46, "1000 T nm": 15.0}, "r²SCAN with spin–orbit coupling": {"100 T nm": 0.38, "1000 T nm": 14.0}}, "in_r²SCAN_at_100_T_nm": {"field along x": {"current along x": 0.66, "current along y": 0.82, "current along z": 0.47}, "field along y": {"current along x": 1.5, "current along y": 0.41, "current along z": 0.5}, "field along z": {"current along x": 1.0, "current along y": 0.68, "current along z": 0.31}}}, "Fermi_surface": {"r²SCAN": {"rho_lambda_1e-16_ohm_m2": {"along a": 8.93, "along b": 7.64, "along c": 5.68, "mean": 7.16}, "mean_speed_1e5_m_s": 8.1, "ballistic_conductance_1e15_S_m2": {"(001)": 1.23, "(100)": 0.925, "(010)": 0.984, "(110)": 0.945, "(101)": 1.06, "(011)": 1.19, "(111)": 1.05}}, "PBEsol": {"rho_lambda_1e-16_ohm_m2": {"along a": 8.51, "along b": 7.48, "along c": 5.68, "mean": 7.02}, "mean_speed_1e5_m_s": 7.7, "ballistic_conductance_1e15_S_m2": {"(001)": 1.24, "(100)": 0.958, "(010)": 1.01, "(110)": 0.977, "(101)": 1.08, "(011)": 1.2, "(111)": 1.07}}, "LAK": {"rho_lambda_1e-16_ohm_m2": {"along a": 9.12, "along b": 7.65, "along c": 5.7, "mean": 7.22}, "mean_speed_1e5_m_s": 8.33, "ballistic_conductance_1e15_S_m2": {"(001)": 1.23, "(100)": 0.914, "(010)": 0.977, "(110)": 0.934, "(101)": 1.05, "(011)": 1.19, "(111)": 1.04}}, "HSE06": {"rho_lambda_1e-16_ohm_m2": {"along a": 9.59, "along b": 7.94, "along c": 5.63, "mean": 7.35}, "mean_speed_1e5_m_s": 9.11, "ballistic_conductance_1e15_S_m2": {"(001)": 1.23, "(100)": 0.878, "(010)": 0.947, "(110)": 0.9, "(101)": 1.03, "(011)": 1.19, "(111)": 1.03}}, "r²SCAN with spin–orbit coupling": {"rho_lambda_1e-16_ohm_m2": {"along a": 9.34, "along b": 7.86, "along c": 5.73, "mean": 7.34}, "mean_speed_1e5_m_s": 7.79, "ballistic_conductance_1e15_S_m2": {"(001)": 1.22, "(100)": 0.889, "(010)": 0.96, "(110)": 0.909, "(101)": 1.04, "(011)": 1.17, "(111)": 1.03}}}, "at_0_K": {"Hall_coefficient_1e-10_m3_C": {"r²SCAN": {"equal_mean_free_paths": {"field along a": -0.586, "field along b": -0.76, "field along c": -1.28, "mean": -0.876}, "equal_relaxation_times": {"field along a": -0.837, "field along b": -0.914, "field along c": -2.02, "mean": -1.26}}}, "largest_change_of_a_component_with_finer_meshes_and_sheets_in_r²SCAN": {"equal_mean_free_paths": {"1e-10_m3_C": 0.001, "percent_of_the_largest_component": 0.1}, "equal_relaxation_times": {"1e-10_m3_C": 0.003, "percent_of_the_largest_component": 0.1}}}, "copper_calculated_likewise": {"Hall_coefficient_at_295_K_1e-10_m3_C": {"with_the_phonons'_scattering": {"r²SCAN": -0.399, "PBEsol": -0.389, "RPBE": -0.477}, "equal_mean_free_paths": {"r²SCAN": -0.357, "PBEsol": -0.358, "LAK": -0.35, "HSE06": -0.375}, "equal_relaxation_times": {"r²SCAN": -0.452, "PBEsol": -0.453, "LAK": -0.444, "HSE06": -0.472}}, "transverse_magnetoresistance_at_100_T_nm_percent": {"r²SCAN": 0.027, "PBEsol": 0.027, "LAK": 0.027, "HSE06": 0.028}}, "structure_in_r²SCAN": {"conventional_cell": {"lengths_A": [3.1614, 8.4582, 3.0951], "angles_deg": [90.0, 90.0, 90.0]}, "primitive_vectors_A": [[1.5807, -4.2291, 0.0], [1.5807, 4.2291, 0.0], [0.0, 0.0, 3.0951]], "fractional_sites": [["W", 0.8554, 0.1446, 0.25], ["W", 0.1446, 0.8554, 0.75], ["B", 0.5613, 0.4387, 0.25], ["B", 0.4387, 0.5613, 0.75]]}, "notes_on_the_results": {"doubts": ["In HSE06 the program warned of a possible lower state, with a gap or unpaired spins, though true metals can get that warning too. None was searched for."]}, "run_times": ["r²SCAN relaxation of the crystal, with a search for lower electronic states, in our DFT code (4 atoms): 56 s on 32 vCPUs (AMD EPYC).", "r²SCAN Fermi sheets at 295 K, with their orbits in a magnetic field, in our DFT code (4 atoms): 312 s on 16 vCPUs (Intel Xeon).", "r²SCAN Fermi sheets at 0 K, with their orbits in a magnetic field, in our DFT code, 2 runs (4 atoms): 38 to 40 s each on 16 vCPUs (AMD EPYC, Intel Xeon).", "PBEsol Fermi sheets at 295 K, with their orbits in a magnetic field, in our DFT code (4 atoms): 145 s on 16 vCPUs (Intel Xeon).", "LAK Fermi sheets at 295 K, with their orbits in a magnetic field, in our DFT code (4 atoms): 178 s on 16 vCPUs (Intel Xeon).", "HSE06 Fermi sheets at 295 K, with their orbits in a magnetic field, in our DFT code (4 atoms): 126 s on 16 vCPUs (AMD EPYC).", "r²SCAN with spin–orbit coupling Fermi sheets at 295 K, with their orbits in a magnetic field, in our DFT code (4 atoms): 191 s on 16 vCPUs (Intel Xeon).", "r²SCAN phonons and their Hall coefficient, in our DFT code (4 atoms): 1,588 s on 32 vCPUs (Intel Xeon).", "PBEsol relaxation of the crystal, with a search for lower electronic states, in our DFT code (4 atoms): 50 s on 32 vCPUs (Intel Xeon).", "PBEsol phonons and their Hall coefficient, in our DFT code (4 atoms): 1,218 s on 32 vCPUs (AMD EPYC 9755).", "RPBE relaxation of the crystal, with a search for lower electronic states, in our DFT code (4 atoms): 65 s on 32 vCPUs (Intel Xeon).", "RPBE phonons and their Hall coefficient, in our DFT code (4 atoms): 943 s on 32 vCPUs (AMD EPYC 9755)."]}